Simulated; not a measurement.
{"formula": "LaC2IO6", "space_group": "C2/c", "property": "orbital make-up of the electronic states", "method": {"name": "r²SCAN, with Löwdin's projections of the states", "program": "our DFT code", "known_error": "In our tests on 61 crystals, our DFT code and VASP agreed within 0.05 eV on a centre and 1 point on a share nine times in ten, but another choice of orbitals often changes a share by 10 to 60% of itself, and typically moves a centre by 0.1 eV, or by 0.3 for an early metal's d and 0.7 for a metal's p."}, "notes": ["Our DFT code projects the states on free atoms' orbitals, made orthogonal by Löwdin's method, and our own script averages over energy, so counts and shares are approximate.", "A shell's centre is the mean energy of the middle 80% of its filled states, over all its element's atoms, and its marks are the means around their 10% and 90% points. Its count includes its share of the bonds, so a formally empty shell has one too.", "What a shell has below the lowest energy that is counted, as in the 2s bands of N, O and F, is left out, so its count can be short.", "Energies are from the valence-band top, and states are counted down to −12 eV. A shell may have gaps between its marks, so its centre is a mean and needn't be a level. Weight in a distant band can pull a mark far out, and the centre too.", "The shares of the highest filled and the lowest empty state are means over any states that are degenerate with them. Those within 0.3 eV can differ, since a flatter band nearby can outweigh that state.", "The rest of the states lies in shells that aren't named, such as most elements' outer s, or in no orbital, as between the atoms. Most metals' empty p shells aren't projected on, so their neighbours' counts and shares take in part of that weight.", "The d shell of La is wide enough to take in part of the neighbours' states, so its weight in the filled states can be too high.", "The f shell of La is empty in the free atom, so its count is mixed in from other states, and its weight in the filled states depends much on the projection.", "r²SCAN puts the empty f levels of La too low, so their share of the lowest empty states can be too high.", "These states are calculated without spin–orbit coupling, which would split I 5p.", "The remaining notes are on the crystal's structure and ground state.", "The gap in r²SCAN is typically 20 to 30% too narrow, by our tests.", "With spin–orbit coupling a gap in r²SCAN is usually too narrow, so it needn't be nearer the real one than the gap without."], "structure": {"cell": {"a": 9.714, "b": 9.405, "c": 7.98, "beta": 123.68}, "sites": [["La", "4e", 0, 0.074, 0.25], ["C", "8f", 0.2429, 0.3588, 0.2203], ["I", "4e", 0, 0.6038, 0.25], ["O", "8f", 0.1331, 0.0873, 0.6171], ["O", "8f", 0.1503, 0.2653, 0.2163], ["O", "8f", 0.2272, 0.4124, 0.0578]], "relaxed_in": "r²SCAN", "starting_structure": "a calculated one from the Alexandria database"}, "values": {"filled_shells": {"La 5d": {"electrons_per_atom": 1.0, "centre_eV": -4.37, "lower_mark_eV": -7.9, "upper_mark_eV": -1.4}, "La 4f": {"electrons_per_atom": 0.2, "centre_eV": -2.95, "lower_mark_eV": -6.9, "upper_mark_eV": -1.0}, "C 2p": {"electrons_per_atom": 1.4, "centre_eV": -6.3, "lower_mark_eV": -7.1, "upper_mark_eV": -5.7}, "I 5p": {"electrons_per_atom": 4.5, "centre_eV": -0.81, "lower_mark_eV": -5.1, "upper_mark_eV": -0.1}, "O 2p": {"electrons_per_atom": 4.6, "centre_eV": -3.58, "lower_mark_eV": -7.4, "upper_mark_eV": -1.1}}, "shares_within_0.3_eV_of_the_valence_band_top_percent": {"I 5p": 81, "O 2p": 17, "the rest": 1}, "shares_within_0.3_eV_of_the_conduction_band_bottom_percent": {"I 5p": 59, "O 2p": 21, "La 4f": 4, "La 5d": 3, "C 2p": 2, "the rest": 11}, "shares_of_the_highest_filled_state_percent": {"I 5p": 79, "O 2p": 20, "the rest": 1}, "shares_of_the_lowest_empty_state_percent": {"I 5p": 59, "O 2p": 21, "La 5d": 5, "La 4f": 3, "C 2p": 2, "the rest": 11}}, "ground_state": {"method": "r²SCAN", "program": "our DFT code", "energy_above_hull_meV_per_atom": 51, "magnetic_order": "none"}, "run_times": {"this_property": ["Our DFT code, r²SCAN single point with density of states (20 atoms, 4×4×4 k-mesh, 9×9×9 k-mesh for the density of states): 45 s on 16 vCPUs (Intel Xeon)."]}}